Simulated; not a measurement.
{"property": "formation energy and charge levels of a defect in a 2D semiconductor or insulator", "host": "monolayer ZrS₂ (1T)", "formula": "ZrS2", "defect": "a vacancy on a site of Zr", "symbol": "v_Zr", "series": ["Atoms on a site of Zr, in monolayer ZrS₂, with what is put in changing", "Monolayers with a vacancy on the site of a cation, with the host changing"], "method": "Plane-wave PAW DFT in our DFT code, on a free-standing monolayer that repeats only in its plane, with no symmetry and no vibrations. r²SCAN+rVV10 made 95 rough relaxations in a cell of 36 sites at one k-point, from different sites, remade bonds, random moves and net spins, and from the lowest neutral shapes among 120 relaxations in the learned potential PET-MAD and in another. r²SCAN+rVV10 relaxed the lowest few at each charge in the main cell of 108 sites at Γ, and HSE06, which has no dispersion here, relaxed the lowest few of those, and each charge's shape at the next. r²SCAN+rVV10 also tried HSE06's lowest. rev-vdW-DF2 relaxed only r²SCAN+rVV10's lowest, or failing that HSE06's. Each of these three functionals has its own lattice, which is held. Forces were brought under 0.025 eV/Å. The charges from −2 to +2 were tried. The screened hybrid is a single point on HSE06's structure. It is r²SCAN with a share of exact exchange that follows the sheet's calculated screening, from 9% at short range to 100% at long range. Spin–orbit coupling is only in the values that name it, which are single points with any moment along the normal. Each listed charge's lowest state in the main cell was tested by our DFT code's search for lower electronic states. A charged cell is corrected to a lone defect by our own form of the dielectric-slab correction (after Komsa and others, Phys. Rev. X 4, 031044), with r²SCAN+rVV10's static polarisabilities and the far atoms' potentials.", "lab_check_and_known_error": "This kind missed its lab check for levels, sites and ionisation energies, and passed it for the type of doping. The levels were measured by tunnelling in Mo and W dichalcogenides on substrates, while these sheets are free, and are themselves uncertain by 0.1 to 0.35 eV. With spin–orbit shifts added, HSE06's one-electron levels missed 21 measured depths by 0.30 eV on average (14% of the gap, against a mark of 10%), mostly by being shallower, and ordered 87% of clearly different pairs rightly. Its charge transition levels missed 12 by 0.29 eV (15%), the screened hybrid's by 0.27 (14%), and both ordered only 55% rightly. HSE06 had the measured type of doping in 24 of 26 cases, and the site, shape or spin in 10 of 14, some of them measured on thicker crystals, and two hosts' ionisation energies missed by 3% on average. Before doubtful measurements were set aside those were 25 of 29, 10 of 15 and, for three hosts, 6%. No formation energy was checked against a measurement. In r²SCAN+rVV10, and mostly in Mo and W dichalcogenides, a cell about twice as large moved formation energies and levels by 0.02 eV on average (under 1% of the mean energy or gap), though a shallow carrier's can move by 0.2. In that functional VASP repeated 49 formation energies to 0.02 eV on average (0.7% of their mean size), and 99 levels to under 0.01 eV (0.3% of the gap). In 59 cases from across this kind, a search with three times the starts found an HSE06 state that was over 0.1 eV lower (4% of a typical gap) at 10 of 195 charges, by up to 0.85 eV, though at none in a Mo or W dichalcogenide.", "definitions": "A defect counts as named while its guests stay near their sites and no other atom leaves its own by most of a bond. Other defects of the same atoms, such as swaps, weren't searched in full. Charge transition levels are thermodynamic, between the lowest shapes and spins found at each charge, and include the weakly screened energy of charging a sheet in vacuum. Of the band gaps, only the screened hybrid's and G₀W₀'s have that energy too, so a level just beyond another method's edge (a negative depth) can be inside a free sheet's gap. The screened hybrid's depths can be a few tenths of an eV too large, as its gap is mostly wider than G₀W₀'s and lacks spin–orbit coupling. A substrate or a dielectric would narrow the gap, and make donors and acceptors shallower. A carrier spreads over the cell if its mean weight on the outer half of the atoms is over 60% of that on all. A charge that is only such a carrier isn't counted, and a method that doesn't hold a charge has no value for its levels. A defect that is positive at mid-gap acts as a donor, and one that is negative as an acceptor, while a neutral one may still be a deep trap. There two charges are given where a level lies within 0.1 eV, and a neutral defect's spread carrier counts as given up. The screening length is 2π times the in-plane polarisability. One-electron levels are Kohn–Sham eigenvalues above that method's valence band, aligned by the far atoms with no charge correction. They're among the ten bands on either side of the last filled one, less those that spread over the cell. Without spin or spin–orbit coupling each holds two electrons. HSE06's solid reservoirs have r²SCAN+rVV10's cells, which are scaled to its own minimum unless they hold layers, chains or molecules. In a limit that is rich in one of the host's elements, the monolayer sets the other's, and no further compound is considered. A method in which the monolayer is unstable against its elements has no such limits. Heights count from the bent sheet, and nearest atoms are in Å from the defect's middle, with z along the normal. Moments are Hirshfeld's. A small v is a vacancy.", "notes": ["v_Zr(+1) bends or strains the whole cell, so its energy depends on the cell's size."], "host_values": {"lattice_constants_Å": {"HSE06": [3.678], "r²SCAN+rVV10": [3.678], "rev-vdW-DF2": [3.664]}, "bonds_in_HSE06_Å": {"Zr–S": [2.56]}, "band_gap_eV": {"HSE06": 2.05, "screened hybrid": 2.86, "r²SCAN+rVV10": 1.54, "rev-vdW-DF2": 1.14, "r²SCAN+rVV10 with spin–orbit coupling": 1.49, "G₀W₀ from r²SCAN, on HSE06's structure": 2.77}, "valence_band_from_the_vacuum_eV": {"HSE06": -7.11, "screened hybrid": -7.51, "r²SCAN+rVV10": -6.8, "rev-vdW-DF2": -6.59, "r²SCAN+rVV10 with spin–orbit coupling": -6.76}, "static_screening_length_in_r²SCAN+rVV10_Å": 122.3, "carriers_trapped_by_the_perfect_sheet": {"about": "In the same cells and methods, the sheet with no defect was searched for a pair of holes or of electrons that traps itself, from joined atoms and broken bonds, and in HSE06 for a single carrier, from a few distortions. A positive depth means that they are lower trapped than in the band, and a negative one that the state is metastable. No barrier to trapping was calculated, and none of this was checked against a measurement.", "states": [{"carriers": "two holes", "structure_in_HSE06": "Of the host's atoms, these have drawn together: S–S from 3.68 to 2.08 Å. Of the host's atoms, these have drawn apart: S–Zr from 2.56 to 3.67 Å (×2). The sheet bends by 0.3 Å across the cell.", "transition": "(+2/0)", "above_the_valence_band_eV": {"HSE06": -0.04, "screened hybrid": 0.24, "r²SCAN+rVV10": -0.44}}]}, "formation_energy_eV_per_formula_unit": {"HSE06": -5.29, "r²SCAN+rVV10": -5.19, "rev-vdW-DF2": -4.7}}, "formation_energy_when_neutral_eV": {"caution": "Some of these results are doubtful; see the notes after them.", "from hcp Zr": {"HSE06": 7.55, "r²SCAN+rVV10": 7.7, "rev-vdW-DF2": 6.99}, "Zr-rich": {"HSE06": 7.55, "r²SCAN+rVV10": 7.7, "rev-vdW-DF2": 6.99}, "S-rich": {"HSE06": 2.25, "r²SCAN+rVV10": 2.51, "rev-vdW-DF2": 2.29}, "notes_on_the_results": {"caution": ["The defect bends or strains the whole cell, so its energies depend on the cell's size, and a substrate would change them."]}}, "charge_with_the_Fermi_level_at_mid_gap": {"HSE06": "0", "screened hybrid": "0", "r²SCAN+rVV10": "0", "rev-vdW-DF2": "0"}, "charges_stable_within_the_gap": {"HSE06": [2, 0, -2], "screened hybrid": [2, 0, -2]}, "charge_transition_levels": [{"transition": "(+2/+1)", "from_the_vacuum_eV": {"HSE06": -6.36, "screened hybrid": -6.53, "r²SCAN+rVV10": -6.61, "rev-vdW-DF2": -6.65, "r²SCAN+rVV10 with spin–orbit coupling": -6.61}, "above_the_valence_band_eV": {"HSE06": 0.75, "screened hybrid": 0.98, "r²SCAN+rVV10": 0.19, "rev-vdW-DF2": -0.05, "r²SCAN+rVV10 with spin–orbit coupling": 0.15}, "below_the_conduction_band_eV": {"HSE06": 1.3, "screened hybrid": 1.88, "r²SCAN+rVV10": 1.34, "rev-vdW-DF2": 1.19, "r²SCAN+rVV10 with spin–orbit coupling": 1.35}, "notes_on_the_results": {"caution": ["In HSE06 the charge +1 is never the lowest (negative U)."]}}, {"transition": "(+1/0)", "from_the_vacuum_eV": {"HSE06": -6.92, "screened hybrid": -6.91, "r²SCAN+rVV10": -6.78, "rev-vdW-DF2": -6.69, "r²SCAN+rVV10 with spin–orbit coupling": -6.78}, "above_the_valence_band_eV": {"HSE06": 0.19, "screened hybrid": 0.6, "r²SCAN+rVV10": 0.02, "rev-vdW-DF2": -0.1, "r²SCAN+rVV10 with spin–orbit coupling": -0.02}, "below_the_conduction_band_eV": {"HSE06": 1.87, "screened hybrid": 2.26, "r²SCAN+rVV10": 1.51, "rev-vdW-DF2": 1.23, "r²SCAN+rVV10 with spin–orbit coupling": 1.51}, "notes_on_the_results": {"caution": ["In HSE06 the charge +1 is never the lowest (negative U)."]}}, {"transition": "(0/-1)", "from_the_vacuum_eV": {"HSE06": -5.08, "screened hybrid": -5.22, "r²SCAN+rVV10": -5.27, "rev-vdW-DF2": -5.33, "r²SCAN+rVV10 with spin–orbit coupling": -5.27}, "above_the_valence_band_eV": {"HSE06": 2.03, "screened hybrid": 2.28, "r²SCAN+rVV10": 1.53, "rev-vdW-DF2": 1.26, "r²SCAN+rVV10 with spin–orbit coupling": 1.49}, "below_the_conduction_band_eV": {"HSE06": 0.02, "screened hybrid": 0.58, "r²SCAN+rVV10": 0.01, "rev-vdW-DF2": -0.12, "r²SCAN+rVV10 with spin–orbit coupling": 0.01}, "notes_on_the_results": {"caution": ["In HSE06 the charge -1 is never the lowest (negative U)."]}}, {"transition": "(-1/-2)", "from_the_vacuum_eV": {"HSE06": -5.86, "screened hybrid": -5.89, "r²SCAN+rVV10": -5.83, "rev-vdW-DF2": -5.81, "r²SCAN+rVV10 with spin–orbit coupling": -5.83}, "above_the_valence_band_eV": {"HSE06": 1.25, "screened hybrid": 1.61, "r²SCAN+rVV10": 0.97, "rev-vdW-DF2": 0.79, "r²SCAN+rVV10 with spin–orbit coupling": 0.92}, "below_the_conduction_band_eV": {"HSE06": 0.81, "screened hybrid": 1.25, "r²SCAN+rVV10": 0.56, "rev-vdW-DF2": 0.35, "r²SCAN+rVV10 with spin–orbit coupling": 0.57}, "notes_on_the_results": {"caution": ["In HSE06 the charge -1 is never the lowest (negative U)."]}}, {"transition": "(+2/0)", "from_the_vacuum_eV": {"HSE06": -6.64, "screened hybrid": -6.72, "r²SCAN+rVV10": -6.69, "rev-vdW-DF2": -6.67, "r²SCAN+rVV10 with spin–orbit coupling": -6.69}, "above_the_valence_band_eV": {"HSE06": 0.47, "screened hybrid": 0.79, "r²SCAN+rVV10": 0.11, "rev-vdW-DF2": -0.08, "r²SCAN+rVV10 with spin–orbit coupling": 0.07}, "below_the_conduction_band_eV": {"HSE06": 1.58, "screened hybrid": 2.07, "r²SCAN+rVV10": 1.43, "rev-vdW-DF2": 1.21, "r²SCAN+rVV10 with spin–orbit coupling": 1.43}}, {"transition": "(0/-2)", "from_the_vacuum_eV": {"HSE06": -5.47, "screened hybrid": -5.56, "r²SCAN+rVV10": -5.55, "rev-vdW-DF2": -5.57, "r²SCAN+rVV10 with spin–orbit coupling": -5.55}, "above_the_valence_band_eV": {"HSE06": 1.64, "screened hybrid": 1.95, "r²SCAN+rVV10": 1.25, "rev-vdW-DF2": 1.02, "r²SCAN+rVV10 with spin–orbit coupling": 1.21}, "below_the_conduction_band_eV": {"HSE06": 0.42, "screened hybrid": 0.91, "r²SCAN+rVV10": 0.29, "rev-vdW-DF2": 0.11, "r²SCAN+rVV10 with spin–orbit coupling": 0.29}}], "agreement_of_the_methods": "HSE06, r²SCAN+rVV10 and rev-vdW-DF2 agree on the sign of the formation energy from the elements, and span 0.71 eV, or 9% of the largest. HSE06, screened hybrid, r²SCAN+rVV10 and rev-vdW-DF2 agree on its charge at mid-gap. From the vacuum, the 4 functionals' (+2/+1) levels span 0.29 eV, or 14% of HSE06's gap. From the vacuum, the 4 functionals' (+1/0) levels span 0.23 eV, or 11% of HSE06's gap. From the vacuum, the 4 functionals' (0/-1) levels span 0.25 eV, or 12% of HSE06's gap. From the vacuum, the 4 functionals' (-1/-2) levels span 0.08 eV, or 4% of HSE06's gap. From the vacuum, the 4 functionals' (+2/0) levels span 0.08 eV, or 4% of HSE06's gap. From the vacuum, the 4 functionals' (0/-2) levels span 0.10 eV, or 5% of HSE06's gap.", "states": [{"charge": 2, "method": "HSE06", "net_spin_μB": 0, "structure": "One S lies 0.28 Å along the normal and 1.22 Å sideways from a site of Zr, with 2 S at 2.07 and 2.09 Å and 2 Zr at 2.84 and 3.09 Å. From it, that site's other neighbours are 3 S at 3.08 (×2) and 3.67 Å. A site of S is empty, and around it Zr–Zr is 3.94 Å, against 3.68 Å in the perfect sheet. Those two sites are 2.56 Å apart. Of the host's atoms, these have drawn together: S–S from 3.57 to 2.11 Å. The sheet bends by 0.5 Å across the cell.", "Bader_charges_e": ["S -0.17"], "one_electron_levels_in_the_gap_eV": {"HSE06": [], "r²SCAN+rVV10 with spin–orbit coupling": []}, "charge_correction_eV": 1.78, "nearest_atoms": ["S 0.11 -0.10 0.36", "S -0.31 2.95 0.64", "S -1.43 2.20 -0.98", "S 1.79 0.06 1.56", "S -1.50 -0.04 1.68", "Zr 1.92 -2.29 0.48", "S 1.97 2.14 -1.87", "Zr -2.02 -2.32 0.59", "S -3.45 -1.04 -1.07", "S 3.40 -1.22 -1.30", "S 0.00 -3.28 1.82", "S -1.83 -4.13 -1.09", "S 1.71 -4.17 -1.15", "Zr 3.58 1.17 -0.36", "Zr -3.71 1.21 0.18", "Zr 1.78 4.22 -0.63"], "next_states_found": [{"higher_by_eV": {"HSE06": 0.55}, "net_spin_μB": 0, "structure": "One S lies 0.84 Å inwards and 0.81 Å sideways from a site of S, with 2 S at 2.03 and 2.20 Å and 2 Zr at 2.99 and 3.10 Å. One S lies 0.84 Å inwards and 0.81 Å sideways from a site of S, with 2 S at 2.03 and 2.20 Å and 2 Zr at 2.99 and 3.10 Å. A site of Zr is empty, and around it S–S is 3.03, 3.67 (×2) and 3.91 (×2) Å, against 3.57 and 3.68 Å in the perfect sheet. The sheet bends by 0.8 Å across the cell."}]}, {"charge": 1, "method": "HSE06", "net_spin_μB": 1, "structure": "A site of Zr is empty, and around it S–S is 2.05 (×2), 3.00 (×2), 3.64 (×4) and 3.73 (×4) Å, against 3.57 and 3.68 Å in the perfect sheet. Of the host's atoms, these have drawn together: S–S from 3.57 to 2.05 Å (×2). The sheet bends by 0.7 Å across the cell.", "largest_moments_μB": ["S 0.17", "S 0.17", "S 0.16", "S 0.16", "Zr 0.05", "Zr 0.05"], "one_electron_levels_in_the_gap_eV": {"HSE06": ["0.83: down, empty, 85% on S, 15% on Zr"], "r²SCAN+rVV10 with spin–orbit coupling": ["0.34: empty"]}, "charge_correction_eV": 0.44, "nearest_atoms": ["S 0.12 -1.66 -0.72", "S -1.38 0.93 -0.72", "S -0.12 1.67 0.73", "S 1.38 -0.94 0.73", "S 2.04 1.18 -2.16", "S -2.05 -1.18 2.17", "Zr 1.86 3.11 -0.71", "Zr -3.62 -0.05 0.72", "Zr 3.62 0.05 -0.71", "Zr -1.86 -3.11 0.72", "Zr -1.96 3.40 0.00", "Zr 1.97 -3.40 0.00"], "next_states_found": [{"higher_by_eV": {"HSE06": 0.15}, "net_spin_μB": 1, "structure": "One S lies 0.13 Å from the sheet's middle plane, with 1 S at 2.04 Å and 2 Zr at 2.60 and 3.09 Å. A site of Zr is empty, and around it S–S is 2.11, 3.51, 3.54 (×2), 3.57, 3.63, 3.75 and 3.92 Å, against 3.57 and 3.68 Å in the perfect sheet. A site of S is empty, and around it Zr–Zr is 3.95 Å, against 3.68 Å in the perfect sheet. Those two sites are 2.56 Å apart. Of the host's atoms, these have drawn together: S–S from 3.57 to 2.11 Å. The sheet bends by 0.5 Å across the cell."}, {"higher_by_eV": {"HSE06": 0.2}, "net_spin_μB": 1, "structure": "One S lies 0.19 Å along the normal and 0.99 Å sideways from a site of Zr, with 2 S at 2.08 Å and 2 Zr at 3.08 and 3.10 Å. From it, that site's other neighbours are 3 S at 3.29 (×2) and 3.48 Å. A site of S is empty, and around it Zr–Zr is 3.98 Å, against 3.68 Å in the perfect sheet. Those two sites are 2.57 Å apart. The sheet bends by 0.3 Å across the cell."}]}, {"charge": 0, "method": "HSE06", "net_spin_μB": 0, "structure": "A site of Zr is empty, and around it S–S is 2.10 (×2), 3.26 (×2), 3.65 (×4) and 3.70 (×4) Å, against 3.57 and 3.68 Å in the perfect sheet. Of the host's atoms, these have drawn together: S–S from 3.57 to 2.10 Å (×2). The sheet bends by 0.6 Å across the cell.", "one_electron_levels_in_the_gap_eV": {"HSE06": ["0.00: filled, 89% on S, 11% on Zr"], "r²SCAN+rVV10 with spin–orbit coupling": ["0.03 (×2): filled"]}, "nearest_atoms": ["S -1.44 1.05 -0.76", "S 1.44 -1.05 0.76", "S 0.19 -1.77 -0.76", "S -0.19 1.77 0.77", "S 2.00 1.16 -2.09", "S -2.01 -1.16 2.10", "Zr -1.79 -3.09 0.65", "Zr 3.57 0.01 -0.65", "Zr 1.79 3.09 -0.65", "Zr -3.57 -0.01 0.65", "Zr 1.97 -3.40 0.00", "Zr -1.96 3.41 0.00"], "next_states_found": [{"higher_by_eV": {"HSE06": 0.31}, "net_spin_μB": 0, "structure": "One S lies 0.13 Å along the normal and 0.95 Å sideways from a site of Zr, with 2 S at 2.09 Å and 2 Zr at 3.10 and 3.12 Å. From it, that site's other neighbours are 3 S at 3.33 (×2) and 3.45 Å. A site of S is empty, and around it Zr–Zr is 3.98 Å, against 3.68 Å in the perfect sheet. Those two sites are 2.57 Å apart. The sheet bends by 0.2 Å across the cell."}, {"higher_by_eV": {"HSE06": 1.71}, "net_spin_μB": 2, "structure": "A site of Zr is empty, and around it S–S is 2.09, 3.49 (×5), 3.53 (×2), 3.78 (×2) and 3.93 (×2) Å, against 3.57 and 3.68 Å in the perfect sheet. Of the host's atoms, these have drawn together: S–S from 3.57 to 2.09 Å. The sheet bends by 0.5 Å across the cell."}]}, {"charge": -1, "method": "HSE06", "net_spin_μB": 1, "structure": "A site of Zr is empty, and around it S–S is 2.09, 3.17, 3.42 (×2), 3.58 (×2), 3.63 (×2), 3.79 (×2) and 3.96 (×2) Å, against 3.57 and 3.68 Å in the perfect sheet. Of the host's atoms, these have drawn together: S–S from 3.57 to 2.09 Å. The sheet bends by 0.5 Å across the cell.", "largest_moments_μB": ["S 0.45", "S 0.43"], "one_electron_levels_in_the_gap_eV": {"HSE06": ["1.42: down, empty, 85% on S, 15% on Zr"], "r²SCAN+rVV10 with spin–orbit coupling": ["0.68: empty"]}, "charge_correction_eV": 0.44, "nearest_atoms": ["S 0.18 -1.70 -0.78", "S 1.39 -1.01 0.78", "S 0.05 2.11 1.14", "S -1.86 1.02 -1.14", "S 2.00 1.19 -1.97", "S -2.03 -1.13 1.98", "Zr 1.77 3.09 -0.46", "Zr -3.57 0.01 0.47", "Zr 3.58 0.04 -0.57", "Zr -1.83 -3.08 0.57", "Zr -1.84 3.19 0.01", "Zr 1.94 -3.36 0.00"]}, {"charge": -2, "method": "HSE06", "net_spin_μB": 0, "structure": "A site of Zr is empty, and around it S–S is 2.09, 3.53 (×2), 3.59 (×2), 3.61 (×2), 3.67, 3.88 (×2) and 4.06 (×2) Å, against 3.57 and 3.68 Å in the perfect sheet. Of the host's atoms, these have drawn together: S–S from 3.57 to 2.09 Å. The sheet bends by 0.3 Å across the cell.", "one_electron_levels_in_the_gap_eV": {"HSE06": ["0.25: filled, 90% on S, 10% on Zr"], "r²SCAN+rVV10 with spin–orbit coupling": ["0.25 (×2): filled"]}, "charge_correction_eV": 1.8, "nearest_atoms": ["S 0.20 -1.69 -0.80", "S 1.37 -1.02 0.80", "S 0.08 2.30 1.37", "S -2.03 1.08 -1.37", "S 2.00 1.25 -1.83", "S -2.08 -1.11 1.83", "Zr -1.77 3.07 0.00", "Zr 1.74 3.10 -0.18", "Zr -3.55 0.04 0.18", "Zr -1.84 -3.05 0.49", "Zr 3.56 0.07 -0.49", "Zr 1.94 -3.35 0.00"]}], "lowest_neutral_shapes_of_the_search": [{"method": "r²SCAN+rVV10, roughly, in the small cell", "above_the_lowest_eV": 0.0, "net_spin_μB": 0, "structure": "A site of Zr is empty, and around it S–S is 2.12 (×2), 3.21 (×2), 3.62 (×4) and 3.67 (×4) Å, against 3.58 and 3.68 Å in the perfect sheet. Of the host's atoms, these have drawn together: S–S from 3.58 to 2.12 Å (×2). The sheet bends by 0.4 Å across the cell."}, {"method": "r²SCAN+rVV10, roughly, in the small cell", "above_the_lowest_eV": 0.13, "net_spin_μB": 0, "structure": "One S lies 0.13 Å along the normal and 0.92 Å sideways from a site of Zr, with 2 S at 2.10 Å and 2 Zr at 3.10 and 3.12 Å. From it, that site's other neighbours are 3 S at 3.28, 3.32 and 3.41 Å. A site of S is empty, and around it Zr–Zr is 3.95 Å, against 3.68 Å in the perfect sheet. Those two sites are 2.56 Å apart."}, {"method": "r²SCAN+rVV10, roughly, in the small cell", "above_the_lowest_eV": 0.62, "net_spin_μB": 0, "structure": "A site of Zr is empty, and around it S–S is 2.12 (×2), 3.10, 3.12, 3.25, 3.37, 3.39, 3.57, 3.60, 3.79, 3.82 and 4.06 Å, against 3.58 and 3.68 Å in the perfect sheet. Of the host's atoms, these have drawn together: S–S from 3.58 to 2.11 Å and S–S from 3.58 to 2.12 Å. The sheet bends by 0.2 Å across the cell."}, {"method": "r²SCAN+rVV10, roughly, in the small cell", "above_the_lowest_eV": 0.78, "net_spin_μB": 0, "structure": "One S lies 0.93 Å inwards and 0.72 Å sideways from a site of S, with 1 S at 2.10 Å and 2 Zr at 2.60 Å. A site of Zr is empty, and around it S–S is 3.57, 3.61, 3.70, 3.86, 3.96, 4.08, 4.16 and 4.64 Å, against 3.58 and 3.68 Å in the perfect sheet. Those two sites are 2.57 Å apart. Of the host's atoms, these have drawn together: S–S from 3.68 to 2.09 Å. Of the host's atoms, these have drawn apart: S–Zr from 2.57 to 3.79 Å."}], "run_times": ["r²SCAN+rVV10 single point in our DFT code (36 atoms): 11 s on 4 vCPUs (AMD EPYC).", "r²SCAN+rVV10 rough relaxations of the search, up to eight in turn, in our DFT code, 18 runs (35 atoms): 30 to 841 s each on 4 vCPUs (AMD EPYC, Intel Xeon).", "relaxations with a learned potential, and not DFT (35 atoms): 6 s on one shared H100.", "relaxations with the learned potential PET-MAD, and not DFT (35 atoms): 70 s on 16 vCPUs (Intel Xeon).", "r²SCAN+rVV10 single point in our DFT code, 7 runs (107 to 108 atoms): 29 to 99 s each on 16 vCPUs (AMD EPYC, Intel Xeon).", "r²SCAN+rVV10 relaxation in our DFT code, 10 runs (107 atoms): 63 to 201 s each on 16 vCPUs (AMD EPYC).", "HSE06 single point in our DFT code (108 atoms): 15 s on one H200.", "HSE06 relaxation in our DFT code, 16 runs (107 atoms): 12 to 33 s each on one H200.", "HSE06 relaxation in our DFT code (107 atoms): 17 s on one H100.", "HSE06 search for a lower electronic state in our DFT code, 5 runs (107 atoms): 28 to 38 s each on one H200.", "r²SCAN+rVV10 search for a lower electronic state in our DFT code, 5 runs (107 atoms): 171 to 223 s each on 16 vCPUs (AMD EPYC).", "screened hybrid single point in our DFT code (108 atoms): 24 s on one H100.", "screened hybrid single point with a search for a lower electronic state in our DFT code, 5 runs (107 atoms): 34 to 77 s each on one H200.", "rev-vdW-DF2 single point in our DFT code (108 atoms): 21 s on 16 vCPUs (AMD EPYC).", "rev-vdW-DF2 relaxation with a search for a lower electronic state in our DFT code, 5 runs (107 atoms): 62 to 191 s each on 16 vCPUs (AMD EPYC).", "r²SCAN+rVV10 spin–orbit single point in our DFT code (108 atoms): 16 s on one H200.", "r²SCAN+rVV10 spin–orbit single point with a search for a lower electronic state in our DFT code, 5 runs (107 atoms): 14 to 27 s each on one H200."]}